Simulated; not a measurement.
{"formula": "Cs2YScSe4", "space_group": "P-3m1", "property": "electric field gradients and quadrupole couplings", "method": {"name": "r²SCAN+rVV10", "program": "dft", "known_error": "In our tests on 74 crystals, 83 quadrupole couplings of various elements lay typically 10% from the measured ones, and within 25% four times in five, though small ones can be far off."}, "notes": ["The gradients are for atoms at rest. Vzz is the tensor's principal value of largest size. A coupling is the size of eQVzz/h, for the isotope's tabulated quadrupole moment Q (Stone, IAEA, INDC(NDS)-0833, 2021). A site's number counts its element's sites in the structure's order.", "The remaining notes are on the crystal's structure and ground state.", "The gap in r²SCAN+rVV10 is typically 20 to 30% too narrow, by our tests."], "structure": {"cell": {"a": 4.116, "c": 16.515}, "sites": [["Cs", "2d", "1/3", "2/3", 0.2547], ["Y", "1a", 0, 0, 0], ["Sc", "1b", 0, 0, 0.5], ["Se", "2d", "1/3", "2/3", 0.5865], ["Se", "2d", "1/3", "2/3", 0.9034]], "relaxed_in": "r²SCAN+rVV10", "starting_structure": "a calculated one from the Open Quantum Materials Database"}, "values": {"sites": {"Cs": {"Vzz_1e21_V_per_m2": -16.9, "asymmetry": 0.0, "isotope": "133Cs", "quadrupole_coupling_size_MHz": 1.4, "highest_NQR_line_MHz": 0.301}, "Y": {"Vzz_1e21_V_per_m2": 0.51, "asymmetry": 0.0}, "Sc": {"Vzz_1e21_V_per_m2": 0.83, "asymmetry": 0.0, "Vzz_axis": "along c", "isotope": "45Sc", "quadrupole_coupling_size_MHz": 4.4, "highest_NQR_line_MHz": 0.943}, "Se1": {"Vzz_1e21_V_per_m2": -2.83, "asymmetry": 0.0}, "Se2": {"Vzz_1e21_V_per_m2": 0.95, "asymmetry": 0.0}}}, "ground_state": {"method": "r²SCAN+rVV10", "program": "dft", "energy_above_hull_meV_per_atom": 8, "magnetic_order": "none"}, "run_times": {"this_property": ["r²SCAN+rVV10 single point with electric field gradients (8 atoms, 225 k-points): 21 s on 4 vCPUs (Intel Xeon)."]}}